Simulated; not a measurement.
{"formula": "V5P3", "space_group": "P6_3/mcm", "property": "surface energy and work function", "of": {"face": "(1 0 -1 0)", "termination": "P, with V at 0.32 Å beneath it as cut"}, "method": {"name": "r²SCAN on a slab", "program": "dft"}, "notes": ["Those differ slightly, which adds to the error of any difference between the runs, and can by itself fail a check.", "The cut breaks 36.3 V–P (2.46 to 2.48 Å) and 24.2 V–V (2.88 Å) bonds per nm², for the two new faces together.", "The slab is bare and stoichiometric. A learned potential (PET-OMat) chose its cut and starting positions, from which r²SCAN relaxed it."], "caution": "Some of these results are doubtful; see the notes after them.", "structure": {"cell": {"a": 6.923, "c": 4.787}, "sites": [["V", "4d", "1/3", "2/3", 0], ["V", "6g", 0.2552, 0, 0.25], ["P", "6g", 0.6139, 0, 0.25]], "relaxed_in": "r²SCAN", "starting_structure": "a calculated one from the Materials Project", "slab": {"atoms": 32, "thickness_A": 12.0, "surface_cell": {"a": 4.79, "b": 6.92, "gamma": 90.0}}}, "values": {"surface_energy_J_per_m2": null, "work_function_eV": null}, "ground_state": {"method": "r²SCAN", "program": "dft", "energy_above_hull_meV_per_atom": 63, "magnetic_order": "ferrimagnetic", "kind_of_order_is_decided_in_this_method": false}, "notes_on_the_results": {"notes": ["The slab, or the cell that it's set against, may not have kept the crystal's state of spins and orbitals. So its figures are unreliable, and none is given as a value.", "The remaining notes are on the crystal's structure and ground state.", "The magnetic order is undecided, since the lowest states are too close to rank with confidence. DFT often gives a metal weak moments that the real one lacks, so this one's may not be real."], "on_the_method": {"known_error": "None applies, since it gives no value."}}, "run_times": {"this_property": ["The learned potential PET-OMat, first guess at the structure, which DFT may not use (16 atoms): 10 s on 4 vCPUs (Intel Xeon).", "The learned potential PET-OMat, screening and relaxations of candidate slabs, 3 runs (at most 96 atoms): from 43 s (1 face) to 3.2 min (11 faces) on 16 vCPUs (AMD EPYC), summing to 4.8 min.", "r²SCAN relaxation in a fixed cell, 3 runs (spin-polarised, cell with vacuum): from 2.0 min (32 atoms, 48 k-points, 5 steps) to 8.2 min (48 atoms, 36 k-points, 7 steps) on 16 vCPUs, summing to 17 min.", "r²SCAN single point, 5 runs (spin-polarised): from 79 s (16 atoms, 1,056 k-points) to 3.8 min (80 atoms, 40 k-points, cell with vacuum) on 16 vCPUs, summing to 13 min.", "r²SCAN single point (16 atoms, 896 k-points, spin-polarised): 72 s on 4 vCPUs (AMD EPYC 9R45).", "r²SCAN relaxation in a fixed cell (48 atoms, 36 k-points, spin-polarised, cell with vacuum, 5 steps): 2.9 min on one H100 GPU.", "r²SCAN single point, with its SCF unconverged (48 atoms, 64 k-points, spin-polarised, cell with vacuum): 38 min on 16 vCPUs (AMD EPYC).", "r²SCAN single point (48 atoms, 64 k-points, spin-polarised, cell with vacuum): 6.0 min on one H100 GPU.", "Together these used 20 vCPU-hours and 8.9 min of an H100.", "These runs were for 4 cuts of its faces together."]}}